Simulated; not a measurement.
{"formula": "Fr3CoF6", "space_group": "P-1", "property": "a calculation that gave no result", "of": {"calculation": "a vacancy", "settings": {"element": "Fr"}}, "method": {"name": "a vacancy, for the crystal as relaxed in r²SCAN+U (U = 2.3 eV on Co)", "program": "dft"}, "notes": ["The remaining notes are on the crystal's structure and ground state.", "Nearly all the compounds of Fr from which the hull is built are copies of like elements' compounds, so a missing competing phase is likelier than usual.", "In our tests on five chlorides and bromides, the gap in r²SCAN with a U was up to 1.5 eV too narrow. We have tested no fluoride, whose gap may be several eV too narrow.", "r²SCAN+U can choose the wrong magnetic order, or give one to a crystal that really has none.", "With a U, an order of the d orbitals can distort a crystal far more than it really does."], "structure": {"cell": {"a": 6.639, "b": 6.677, "c": 6.858, "alpha": 61.02, "beta": 61.83, "gamma": 60.44}, "sites": [["Fr", "1a", 0, 0, 0], ["Fr", "2i", 0.2507, 0.2437, 0.2629], ["Co", "1h", 0.5, 0.5, 0.5], ["F", "2i", 0.2662, 0.3346, 0.6616], ["F", "2i", 0.2784, 0.7413, 0.6607], ["F", "2i", 0.3649, 0.7016, 0.2484]], "relaxed_in": "r²SCAN+U (U = 2.3 eV on Co)", "starting_structure": "a guess, made by putting other elements into another crystal's structure, with its cell estimated from like compounds, by learned potentials and a fit to DFT's volumes"}, "ground_state": {"method": "r²SCAN+U", "program": "dft", "energy_above_hull_meV_per_atom": 0, "magnetic_order": "antiferromagnetic"}, "notes_on_the_results": {"notes": ["The calculation didn't finish.", "The remaining notes are on the crystal's structure and ground state.", "The crystal's relaxation began in space group Fm-3m with 10 atoms in the primitive cell, and didn't keep that symmetry."]}, "run_times": {"this_calculation": ["Choice of a supercell: 2 s on 16 vCPUs (AMD EPYC).", "r²SCAN+U relaxation in a fixed cell, with its SCF unconverged, 5 runs (59 atoms, 8 k-points, spin-polarised): from 17 min to 3.0 h (17 steps) on 16 vCPUs, summing to 4.9 h.", "r²SCAN+U relaxation in a fixed cell, unfinished, 4 runs (59 atoms, 8 k-points, spin-polarised): 5.0 h each on 32 vCPUs (Intel Xeon), summing to 20 h.", "r²SCAN+U single point, 2 runs (20 atoms, spin-polarised): 46 s (54 k-points) and 47 s (24 k-points) on 16 vCPUs (Intel Xeon).", "Together these used 719 vCPU-hours."]}}